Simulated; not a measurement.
{"series": "Core levels after adsorption of EtOH on α-Al₂O₃(1-102)", "what_changes": "how the surface is ended", "about": "These values are gathered from the members' own records, and the series may have further members that aren't given here. A pair of members is compared in the methods that have both. The methods disagree on it if two put it in opposite orders, each by more than any stated margin, and it's otherwise too close to tell if one is within that margin. Signs are counted likewise. A percentage is null where the mean size is within the margin. Agreement between methods doesn't show that they're right.", "quantities": [{"quantity": "O 1s binding energy from the clean face's vacuum level, in eV", "methods_and_checks": ["Plane-wave PAW DFT in VASP 6.6.1, as the difference of total energies with and without a core hole, corrected on a surface for the hole's periodic images. Each functional takes the same structure, which r²SCAN+rVV10 in our DFT code relaxed, mostly from a learned potential's proposal. Each element's binding energies are tied to one measured line, so the functionals' agreement on their size shows little, and it's their changes between members that test them. The runs have a frozen core, and on our test molecules r²SCAN's 2p shifts of Al, Si, P and S were on average 6 to 7% larger than all-electron PySCF's, by up to 0.6 eV, and some metals' were off by as large a share or more. A small shift whose initial- and final-state parts nearly cancel can be off by a larger one. A member with unlike atoms of an element gives the sort that its note names. Unless the quantity names an element, that atom can be of another element from one member to the next, as the one that binds comes first. Outside metals each face has its own zero, its vacuum level, so a change of binding energy between faces includes that of their potentials, and spectra wouldn't show it as it stands. Members can differ in their site and coverage, and their own records have the known errors."], "members": [{"member": "bare α-Al₂O₃(1-102)", "note": "1s of O in EtOH, bonded to H and C, and to Al of the surface", "r²SCAN": 538.63, "HSE06": 538.61, "PBEsol": 538.65}, {"member": "hydroxylated α-Al₂O₃(1-102), with 4.1 terminal OH and 4.1 bridging OH per nm²", "note": "1s of O in EtOH, bonded to H and C, and to Al of the surface", "r²SCAN": 538.28, "HSE06": 538.27, "PBEsol": 538.26}], "agreement": {"margin": 0.1, "all methods": {"on_each_member's_sign": {"agree": 2, "disagree": 0}, "on_each_pair's_order": {"agree": 1, "disagree": 0}}, "HSE06 against r²SCAN": {"on_each_member's_sign": {"agree": 2, "disagree": 0}, "on_each_pair's_order": {"agree": 1, "disagree": 0}, "mean_difference": -0.015, "mean_absolute_difference_as_percent_of_the_mean_size": 0.0, "mean_absolute_difference_in_changes_between_members_as_percent_of_their_mean_size": 2.9}, "PBEsol against r²SCAN": {"on_each_member's_sign": {"agree": 2, "disagree": 0}, "on_each_pair's_order": {"agree": 1, "disagree": 0}, "mean_difference": 0.0, "mean_absolute_difference_as_percent_of_the_mean_size": 0.0, "mean_absolute_difference_in_changes_between_members_as_percent_of_their_mean_size": 11.4}}}, {"quantity": "shift from free EtOH's O bonded to H and C, in eV", "methods_and_checks": ["Plane-wave PAW DFT in VASP 6.6.1, as the difference of total energies with and without a core hole, corrected on a surface for the hole's periodic images. Each functional takes the same structure, which r²SCAN+rVV10 in our DFT code relaxed, mostly from a learned potential's proposal. Each element's binding energies are tied to one measured line, so the functionals' agreement on their size shows little, and it's their changes between members that test them. The runs have a frozen core, and on our test molecules r²SCAN's 2p shifts of Al, Si, P and S were on average 6 to 7% larger than all-electron PySCF's, by up to 0.6 eV, and some metals' were off by as large a share or more. A small shift whose initial- and final-state parts nearly cancel can be off by a larger one. A member with unlike atoms of an element gives the sort that its note names. Unless the quantity names an element, that atom can be of another element from one member to the next, as the one that binds comes first. Outside metals each face has its own zero, its vacuum level, so a change of binding energy between faces includes that of their potentials, and spectra wouldn't show it as it stands. Members can differ in their site and coverage, and their own records have the known errors."], "members": [{"member": "bare α-Al₂O₃(1-102)", "note": "1s of O in EtOH, bonded to H and C, and to Al of the surface; counted from free EtOH's O bonded to H and C", "r²SCAN": -0.13, "HSE06": -0.16, "PBEsol": -0.18}, {"member": "hydroxylated α-Al₂O₃(1-102), with 4.1 terminal OH and 4.1 bridging OH per nm²", "note": "1s of O in EtOH, bonded to H and C, and to Al of the surface; counted from free EtOH's O bonded to H and C", "r²SCAN": -0.49, "HSE06": -0.49, "PBEsol": -0.57}], "agreement": {"margin": 0.1, "all methods": {"on_each_member's_sign": {"agree": 2, "disagree": 0}, "on_each_pair's_order": {"agree": 1, "disagree": 0}}, "HSE06 against r²SCAN": {"on_each_member's_sign": {"agree": 2, "disagree": 0}, "on_each_pair's_order": {"agree": 1, "disagree": 0}, "mean_difference": -0.015, "mean_absolute_difference_as_percent_of_the_mean_size": 4.8, "mean_absolute_difference_in_changes_between_members_as_percent_of_their_mean_size": 8.3}, "PBEsol against r²SCAN": {"on_each_member's_sign": {"agree": 2, "disagree": 0}, "on_each_pair's_order": {"agree": 1, "disagree": 0}, "mean_difference": -0.065, "mean_absolute_difference_as_percent_of_the_mean_size": 21.0, "mean_absolute_difference_in_changes_between_members_as_percent_of_their_mean_size": 8.3}}}, {"quantity": "C 1s binding energy from the clean face's vacuum level, in eV", "methods_and_checks": ["Plane-wave PAW DFT in VASP 6.6.1, as the difference of total energies with and without a core hole, corrected on a surface for the hole's periodic images. Each functional takes the same structure, which r²SCAN+rVV10 in our DFT code relaxed, mostly from a learned potential's proposal. Each element's binding energies are tied to one measured line, so the functionals' agreement on their size shows little, and it's their changes between members that test them. The runs have a frozen core, and on our test molecules r²SCAN's 2p shifts of Al, Si, P and S were on average 6 to 7% larger than all-electron PySCF's, by up to 0.6 eV, and some metals' were off by as large a share or more. A small shift whose initial- and final-state parts nearly cancel can be off by a larger one. A member with unlike atoms of an element gives the sort that its note names. Unless the quantity names an element, that atom can be of another element from one member to the next, as the one that binds comes first. Outside metals each face has its own zero, its vacuum level, so a change of binding energy between faces includes that of their potentials, and spectra wouldn't show it as it stands. Members can differ in their site and coverage, and their own records have the known errors."], "members": [{"member": "bare α-Al₂O₃(1-102)", "note": "1s of C in EtOH, bonded to 2 H, O and C", "r²SCAN": 292.38, "HSE06": 292.42, "PBEsol": 292.31}, {"member": "hydroxylated α-Al₂O₃(1-102), with 4.1 terminal OH and 4.1 bridging OH per nm²", "note": "1s of C in EtOH, bonded to 2 H, O and C", "r²SCAN": 291.8, "HSE06": 291.86, "PBEsol": 291.71}], "agreement": {"margin": 0.1, "all methods": {"on_each_member's_sign": {"agree": 2, "disagree": 0}, "on_each_pair's_order": {"agree": 1, "disagree": 0}}, "HSE06 against r²SCAN": {"on_each_member's_sign": {"agree": 2, "disagree": 0}, "on_each_pair's_order": {"agree": 1, "disagree": 0}, "mean_difference": 0.05, "mean_absolute_difference_as_percent_of_the_mean_size": 0.0, "mean_absolute_difference_in_changes_between_members_as_percent_of_their_mean_size": 3.4}, "PBEsol against r²SCAN": {"on_each_member's_sign": {"agree": 2, "disagree": 0}, "on_each_pair's_order": {"agree": 1, "disagree": 0}, "mean_difference": -0.08, "mean_absolute_difference_as_percent_of_the_mean_size": 0.0, "mean_absolute_difference_in_changes_between_members_as_percent_of_their_mean_size": 3.4}}}, {"quantity": "shift from free EtOH's C bonded to 2 H, O and C, in eV", "methods_and_checks": ["Plane-wave PAW DFT in VASP 6.6.1, as the difference of total energies with and without a core hole, corrected on a surface for the hole's periodic images. Each functional takes the same structure, which r²SCAN+rVV10 in our DFT code relaxed, mostly from a learned potential's proposal. Each element's binding energies are tied to one measured line, so the functionals' agreement on their size shows little, and it's their changes between members that test them. The runs have a frozen core, and on our test molecules r²SCAN's 2p shifts of Al, Si, P and S were on average 6 to 7% larger than all-electron PySCF's, by up to 0.6 eV, and some metals' were off by as large a share or more. A small shift whose initial- and final-state parts nearly cancel can be off by a larger one. A member with unlike atoms of an element gives the sort that its note names. Unless the quantity names an element, that atom can be of another element from one member to the next, as the one that binds comes first. Outside metals each face has its own zero, its vacuum level, so a change of binding energy between faces includes that of their potentials, and spectra wouldn't show it as it stands. Members can differ in their site and coverage, and their own records have the known errors."], "members": [{"member": "bare α-Al₂O₃(1-102)", "note": "1s of C in EtOH, bonded to 2 H, O and C; counted from free EtOH's C bonded to 2 H, O and C", "r²SCAN": 0.04, "HSE06": 0.04, "PBEsol": -0.04}, {"member": "hydroxylated α-Al₂O₃(1-102), with 4.1 terminal OH and 4.1 bridging OH per nm²", "note": "1s of C in EtOH, bonded to 2 H, O and C; counted from free EtOH's C bonded to 2 H, O and C", "r²SCAN": -0.54, "HSE06": -0.52, "PBEsol": -0.64}], "agreement": {"margin": 0.1, "all methods": {"on_each_member's_sign": {"agree": 1, "disagree": 0, "too_close_to_tell": 1}, "on_each_pair's_order": {"agree": 1, "disagree": 0}}, "HSE06 against r²SCAN": {"on_each_member's_sign": {"agree": 1, "disagree": 0, "too_close_to_tell": 1}, "on_each_pair's_order": {"agree": 1, "disagree": 0}, "mean_difference": 0.01, "mean_absolute_difference_as_percent_of_the_mean_size": 3.4, "mean_absolute_difference_in_changes_between_members_as_percent_of_their_mean_size": 3.4}, "PBEsol against r²SCAN": {"on_each_member's_sign": {"agree": 1, "disagree": 0, "too_close_to_tell": 1}, "on_each_pair's_order": {"agree": 1, "disagree": 0}, "mean_difference": -0.09, "mean_absolute_difference_as_percent_of_the_mean_size": 31.0, "mean_absolute_difference_in_changes_between_members_as_percent_of_their_mean_size": 3.4}}}, {"quantity": "shift from free EtOH's C bonded to 3 H and C, in eV", "methods_and_checks": ["Plane-wave PAW DFT in VASP 6.6.1, as the difference of total energies with and without a core hole, corrected on a surface for the hole's periodic images. Each functional takes the same structure, which r²SCAN+rVV10 in our DFT code relaxed, mostly from a learned potential's proposal. Each element's binding energies are tied to one measured line, so the functionals' agreement on their size shows little, and it's their changes between members that test them. The runs have a frozen core, and on our test molecules r²SCAN's 2p shifts of Al, Si, P and S were on average 6 to 7% larger than all-electron PySCF's, by up to 0.6 eV, and some metals' were off by as large a share or more. A small shift whose initial- and final-state parts nearly cancel can be off by a larger one. A member with unlike atoms of an element gives the sort that its note names. Unless the quantity names an element, that atom can be of another element from one member to the next, as the one that binds comes first. Outside metals each face has its own zero, its vacuum level, so a change of binding energy between faces includes that of their potentials, and spectra wouldn't show it as it stands. Members can differ in their site and coverage, and their own records have the known errors."], "members": [{"member": "bare α-Al₂O₃(1-102)", "note": "1s of C in EtOH, bonded to 3 H and C; counted from free EtOH's C bonded to 3 H and C", "r²SCAN": -0.17, "HSE06": -0.17, "PBEsol": -0.26}, {"member": "hydroxylated α-Al₂O₃(1-102), with 4.1 terminal OH and 4.1 bridging OH per nm²", "note": "1s of C in EtOH, bonded to 3 H and C; counted from free EtOH's C bonded to 3 H and C", "r²SCAN": -0.4, "HSE06": -0.39, "PBEsol": -0.49}], "agreement": {"margin": 0.1, "all methods": {"on_each_member's_sign": {"agree": 2, "disagree": 0}, "on_each_pair's_order": {"agree": 1, "disagree": 0}}, "HSE06 against r²SCAN": {"on_each_member's_sign": {"agree": 2, "disagree": 0}, "on_each_pair's_order": {"agree": 1, "disagree": 0}, "mean_difference": 0.005, "mean_absolute_difference_as_percent_of_the_mean_size": 1.8, "mean_absolute_difference_in_changes_between_members_as_percent_of_their_mean_size": 4.3}, "PBEsol against r²SCAN": {"on_each_member's_sign": {"agree": 2, "disagree": 0}, "on_each_pair's_order": {"agree": 1, "disagree": 0}, "mean_difference": -0.09, "mean_absolute_difference_as_percent_of_the_mean_size": 31.6, "mean_absolute_difference_in_changes_between_members_as_percent_of_their_mean_size": 0.0}}}, {"quantity": "shift from the substrate's own line, of a surface atom that the species has changed, in eV", "methods_and_checks": ["Plane-wave PAW DFT in VASP 6.6.1, as the difference of total energies with and without a core hole, corrected on a surface for the hole's periodic images. Each functional takes the same structure, which r²SCAN+rVV10 in our DFT code relaxed, mostly from a learned potential's proposal. Each element's binding energies are tied to one measured line, so the functionals' agreement on their size shows little, and it's their changes between members that test them. The runs have a frozen core, and on our test molecules r²SCAN's 2p shifts of Al, Si, P and S were on average 6 to 7% larger than all-electron PySCF's, by up to 0.6 eV, and some metals' were off by as large a share or more. A small shift whose initial- and final-state parts nearly cancel can be off by a larger one. A member with unlike atoms of an element gives the sort that its note names. Unless the quantity names an element, that atom can be of another element from one member to the next, as the one that binds comes first. Outside metals each face has its own zero, its vacuum level, so a change of binding energy between faces includes that of their potentials, and spectra wouldn't show it as it stands. Members can differ in their site and coverage, and their own records have the known errors."], "members": [{"member": "bare α-Al₂O₃(1-102)", "note": "2p3/2 of surface Al bonded to 5 O, and to O of the species", "r²SCAN": 0.12, "HSE06": 0.16, "PBEsol": 0.13}, {"member": "hydroxylated α-Al₂O₃(1-102), with 4.1 terminal OH and 4.1 bridging OH per nm²", "note": "2p3/2 of surface Al bonded to 5 O, and to O of the species", "r²SCAN": 0.26, "HSE06": 0.29, "PBEsol": 0.26}], "agreement": {"margin": 0.1, "all methods": {"on_each_member's_sign": {"agree": 2, "disagree": 0}, "on_each_pair's_order": {"agree": 1, "disagree": 0}}, "HSE06 against r²SCAN": {"on_each_member's_sign": {"agree": 2, "disagree": 0}, "on_each_pair's_order": {"agree": 1, "disagree": 0}, "mean_difference": 0.035, "mean_absolute_difference_as_percent_of_the_mean_size": 18.4, "mean_absolute_difference_in_changes_between_members_as_percent_of_their_mean_size": 7.1}, "PBEsol against r²SCAN": {"on_each_member's_sign": {"agree": 2, "disagree": 0}, "on_each_pair's_order": {"agree": 1, "disagree": 0}, "mean_difference": 0.005, "mean_absolute_difference_as_percent_of_the_mean_size": 2.6, "mean_absolute_difference_in_changes_between_members_as_percent_of_their_mean_size": 7.1}}}]}